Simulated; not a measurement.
{"formula": "Tl3Th2PuTe6", "space_group": "C2/m", "property": "orbital make-up of the electronic states", "method": {"name": "r²SCAN+rVV10, with Löwdin's projections of the states", "program": "our DFT code", "known_error": "In our tests on 61 crystals, our DFT code and VASP agreed within 0.05 eV on a centre and 1 point on a share nine times in ten, but another choice of orbitals often changes a share by 10 to 60% of itself, and typically moves a centre by 0.1 eV, or by 0.3 for an early metal's d and 0.7 for a metal's p."}, "notes": ["Our DFT code projects the states on free atoms' orbitals, made orthogonal by Löwdin's method, and our own script averages over energy, so counts and shares are approximate.", "A shell's centre is the mean energy of the middle 80% of its filled states, over all its element's atoms, and its marks are the means around their 10% and 90% points. Its count includes its share of the bonds, so a formally empty shell has one too.", "In reality the 5f states of Pu are much changed by spin–orbit coupling and by correlation, which are left out, so their figures are only a rough guide.", "Densities of states are of both spins, and are converged to about 5%, except beside narrow peaks and in dips. Those at the Fermi level are averaged over about 0.1 eV, so beside a steep edge they take in its tail.", "The rest of the states lies in shells that aren't named, such as most elements' outer s, or in no orbital, as between the atoms. Most metals' empty p shells aren't projected on, so their neighbours' counts and shares take in part of that weight.", "The d shells of Th and Pu are wide enough to take in part of the neighbours' states, so their weight in the filled states and at the Fermi level can be too high.", "The f shell of Th is empty in the free atom, so its count is mixed in from other states, and its weight in the filled states and at the Fermi level depends much on the projection.", "These states are calculated without spin–orbit coupling, which would split Te 5p, Th 5f, Th 6d and Tl 6p.", "The remaining notes are on the crystal's structure and ground state.", "A partly filled 5f shell has several states in r²SCAN, and a calculation can end in one that is up to 0.1 eV per atom above the lowest, with another gap and another ranking of the magnetic orders. In our tests, r²SCAN's volumes for metals with moments on plutonium ran from 6% too small to 10% too large.", "The ground state's moments on plutonium are the spins alone, without the orbital moments that spin–orbit coupling brings. The real moments on plutonium, and their order, may be quite different, and in many such metals they vanish.", "DFT can miss strong correlation in the 5f bands of plutonium, so the real states at the Fermi level may be quite different.", "r²SCAN+rVV10 can give a metal moments that are too large, or that the real one lacks, and can choose the wrong order."], "caution": "The crystal's structure or ground state is in some doubt; see the notes after the results.", "values": {"filled_shells": {"Tl 6s": {"electrons_per_atom": 1.9, "centre_eV": -6.16, "lower_mark_eV": -7.3, "upper_mark_eV": -2.6}, "Tl 6p": {"electrons_per_atom": 1.0, "centre_eV": null, "lower_mark_eV": null, "upper_mark_eV": -2.8}, "Th 6d": {"electrons_per_atom": 2.6, "centre_eV": null, "lower_mark_eV": null, "upper_mark_eV": -0.6}, "Th 5f": {"electrons_per_atom": 0.5, "centre_eV": -2.54, "lower_mark_eV": -4.8, "upper_mark_eV": -0.3}, "Pu 6d": {"electrons_per_atom": 1.9, "centre_eV": null, "lower_mark_eV": null, "upper_mark_eV": -1.5}, "Pu 5f": {"electrons_per_atom": 5.7, "centre_eV": -0.76, "lower_mark_eV": -1.5, "upper_mark_eV": -0.3}, "Te 5s": {"electrons_per_atom": 1.6, "centre_eV": -11.94, "lower_mark_eV": -12.7, "upper_mark_eV": -10.5}, "Te 5p": {"electrons_per_atom": 4.3, "centre_eV": -3.49, "lower_mark_eV": -5.2, "upper_mark_eV": -2.5}}, "states_at_the_fermi_level_per_eV_per_atom": 0.43, "mean_states_per_eV_per_atom_in_ranges_from_the_fermi_level": {"−1.5 to 0 eV": 0.39, "−0.3 to 0 eV": 0.33, "0 to 0.3 eV": 0.72, "0 to 1.5 eV": 1.77}, "shares_at_the_fermi_level_percent": {"Th 6d": 39, "Th 5f": 16, "Pu 5f": 15, "Pu 6d": 11, "Te 5p": 8, "Tl 6p": 4, "Te 5s": 1, "the rest": 5}, "states_at_the_fermi_level_per_eV_per_atom_of_its_element": {"Tl 6s": 0.006, "Tl 6p": 0.066, "Th 6d": 1.01, "Th 5f": 0.41, "Pu 6d": 0.59, "Pu 5f": 0.78, "Te 5s": 0.005, "Te 5p": 0.071}}, "structure": {"cell": {"a": 7.711, "b": 13.375, "c": 8.658, "beta": 107.31}, "sites": [["Tl", "2a", 0, 0, 0], ["Tl", "4g", 0, 0.3354, 0], ["Th", "4h", 0, 0.1676, 0.5], ["Pu", "2d", 0, 0.5, 0.5], ["Te", "4i", 0.2365, 0, 0.7229], ["Te", "8j", 0.2442, 0.3316, 0.726]], "relaxed_in": "r²SCAN+rVV10", "starting_structure": "a calculated one from the Alexandria database"}, "ground_state": {"method": "r²SCAN+rVV10", "program": "our DFT code", "energy_above_hull_meV_per_atom": 64, "magnetic_order": "ferromagnetic", "kind_of_order_is_decided_in_this_method": false}, "notes_on_the_results": {"notes": ["Part of Tl 6p lies far down, among the s bands, which pull its lower mark down to −12.0 eV, and can pull its centre too, which comes out at −5.24 eV, so neither is given as a value.", "Part of Th 6d lies far down, among the s bands, which pull its lower mark down to −9.7 eV, and can pull its centre too, which comes out at −3.70 eV, so neither is given as a value.", "Part of Pu 6d lies far down, among the s bands, which pull its lower mark down to −11.9 eV, and can pull its centre too, which comes out at −4.61 eV, so neither is given as a value.", "Energies are from the Fermi level, and states are counted down to −12 eV, or −17 for Tl 6s, Tl 6p, Th 6d, Pu 6d, Te 5s and Te 5p. A shell may have gaps between its marks, so its centre is a mean and needn't be a level. Weight in a distant band can pull a mark far out, and the centre too.", "Within 1.5 eV of the Fermi level the density of states, per eV and atom and averaged over about 0.1 eV, is highest (3.54) at +1.30 eV. Unaveraged, it is under 0.002, as in a gap or a very light band, from about −0.88 to −0.48 eV.", "The remaining notes are on the crystal's structure and ground state.", "The magnetic order is undecided, since the lowest states are too close to rank with confidence.", "Spin–orbit coupling takes the ground state's density of states at the Fermi level from 0.43 to 0.59 per eV per atom. So large a change may come from a sharp peak, and is then unreliable."]}, "run_times": {"this_property": ["Our DFT code, r²SCAN+rVV10 single point with density of states (12 atoms, 180 k-points, 800-point k-mesh for the density of states, spin-polarised): 5.1 min on 16 vCPUs (Intel Xeon)."]}}